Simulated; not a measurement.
{"formula": "NiPt5Al2", "space_group": "Pbam", "property": "electric field gradients and quadrupole couplings", "method": {"name": "r²SCAN", "program": "our DFT code", "known_error": "These runs use our DFT code's usual PAW data, as the ground state did."}, "notes": ["The gradients are for atoms at rest. Vzz is the tensor's principal value of largest size. A coupling is the size of eQVzz/h, for the isotope's tabulated quadrupole moment Q (Stone, IAEA, INDC(NDS)-0833, 2021). A site's number counts its element's sites in the structure's order.", "Spin–orbit coupling is left out, which can move the gradients at and beside Pt. In our tests it moved some heavy elements' by next to nothing, and Bi's in Bi₂Se₃ by over half.", "The gradients are those of the magnetic state, whose order, uneven filling of the orbitals or slight distortion can give a site a gradient or an asymmetry that the structure's symmetry forbids. Where it makes a site's atoms differ, the largest is given. An NQR line leaves out the hyperfine field of that order, which would split it.", "The remaining notes are on the crystal's structure and ground state.", "r²SCAN can give a metal moments that are too large, or that the real one lacks, and can choose the wrong order."], "caution": "Some of these results are doubtful; see the notes after them.", "structure": {"cell": {"a": 5.412, "b": 10.781, "c": 3.888}, "sites": [["Ni", "2a", 0, 0, 0], ["Pt", "2c", 0, 0.5, 0], ["Pt", "4g", 0.0405, 0.2399, 0], ["Pt", "4h", 0.2254, 0.8848, 0.5], ["Al", "4h", 0.2269, 0.6275, 0.5]], "relaxed_in": "r²SCAN", "starting_structure": "a calculated one from the Alexandria database"}, "values": {"sites": {"Ni": {"Vzz_1e21_V_per_m2": -2.7, "asymmetry": 0.66, "isotope": "61Ni", "quadrupole_coupling_size_MHz": 10.6, "highest_NQR_line_MHz": 5.66}, "Pt1": {"Vzz_1e21_V_per_m2": -13.8, "asymmetry": 0.85, "Vzz_axis": "at 87° to its shortest bond (to Al)"}, "Pt2": {"Vzz_1e21_V_per_m2": -13.7, "asymmetry": 0.22, "Vzz_axis": "at 52° to its shortest bond (to Ni)"}, "Pt3": {"Vzz_1e21_V_per_m2": -13.5, "asymmetry": 0.34, "Vzz_axis": "along c"}, "Al": {"Vzz_1e21_V_per_m2": 0.69, "asymmetry": 0.52, "isotope": "27Al", "quadrupole_coupling_size_MHz": 2.43, "highest_NQR_line_MHz": 0.697}}}, "ground_state": {"method": "r²SCAN", "program": "our DFT code", "energy_above_hull_meV_per_atom": 9, "magnetic_order": "ferromagnetic"}, "notes_on_the_results": {"notes": ["By Löwdin's projections in our DFT code, Pt1's d orbitals hold 9.02 electrons, and dxy + dx²−y² − (dxz + dyz)/2 − dz² is +0.03, with z along the axis of Vzz; Pt2's d orbitals hold 9.00 electrons, and dxy + dx²−y² − (dxz + dyz)/2 − dz² is +0.04, with z along the axis of Vzz; Pt3's d orbitals hold 9.00 electrons, and dxy + dx²−y² − (dxz + dyz)/2 − dz² is +0.03, with z along the axis of Vzz. These counts move charge from anions to cations, so they compare only between sites with like neighbours, and to about 0.03 electron. A positive imbalance makes Vzz more positive, but uneven p orbitals, which aren't counted, often outweigh it.", "The gradient at Pt1, Pt2 and Pt3 is what is left of large parts that cancel.", "The gradient at Ni is less sure than the known error says. In our repeats of gradients over 0.3 × 10²¹ V/m² that passed our other checks, our DFT code's and VASP's sizes differed by over a quarter at 17 of 48 sites of Ni, against 4% of the sites of most other elements.", "At Ni and Al, a coarser mesh of k-points may change the gradient by up to a quarter, or by 0.04 × 10²¹ V/m² where it is small.", "We haven't compared a gradient at Pt1, Pt2 and Pt3 with measurement, so the known error doesn't cover it.", "Where the asymmetry is near 1, Vzz's sign and axis say little."]}, "run_times": {"this_property": ["Our DFT code, r²SCAN single point with electric field gradients (16 atoms, 800 k-points, spin-polarised): 85 s on 16 vCPUs (Intel Xeon).", "Our DFT code, r²SCAN single point with electric field gradients on a coarser k-mesh as a check (16 atoms, 420 k-points, spin-polarised): 1.8 min on 16 vCPUs (Intel Xeon).", "Our DFT code, r²SCAN single point (16 atoms, 440 k-points, spin-polarised): 92 s on 16 vCPUs (AMD EPYC).", "Together these used 76 vCPU-minutes."]}}